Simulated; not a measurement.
{"formula": "Ca6Cu2Ga", "space_group": "Immm", "property": "plasma frequency and Fermi velocity", "method": {"name": "r²SCAN", "program": "The DFT code and BoltzTraP2 26.3.1", "known_error": "In our tests on 28 metals, its plasma frequencies missed the measured ones by 13% in the median and were mostly too high, most of all in the magnets Fe and FeSn, at 1.7 and 2.6 times the measured."}, "notes": ["BoltzTraP2 interpolated the bands from 512 irreducible k-points. The sums over the Fermi surface are at 300 K, without spin–orbit coupling. The plasma frequency is Drude's, unscreened. All electrons are taken to have one mean free path λ, which isn't calculated. Correlations that make electrons heavier are left out."], "structure": {"cell": {"a": 9.678, "b": 10.072, "c": 10.639}, "sites": [["Ca", "8l", 0, 0.3086, 0.2392], ["Ca", "8m", 0.2016, 0, 0.1722], ["Ca", "8n", 0.2796, 0.3189, 0], ["Cu", "4g", 0, 0.13, 0], ["Cu", "4i", 0, 0, 0.3861], ["Ga", "2b", 0, 0.5, 0.5], ["Ga", "2d", 0.5, 0, 0.5]], "relaxed_in": "r²SCAN", "starting_structure": "a calculated one from the Alexandria database"}, "values": {"plasma_frequency_eV": 2.31, "rms_fermi_velocity_1e5_m_per_s": 3.07, "resistivity_times_mean_free_path_1e-16_ohm_m2": 32.5, "lowest_plasma_frequency_eV": 1.73, "highest_plasma_frequency_eV": 3.07, "resistivity_times_mean_free_path_along_best_axis_1e-16_ohm_m2": 21.0, "resistivity_times_mean_free_path_along_worst_axis_1e-16_ohm_m2": 47.0}, "ground_state": {"method": "r²SCAN", "program": "dft", "energy_above_hull_meV_per_atom": 49, "magnetic_order": "none"}, "notes_on_the_results": {"notes": ["The plasma frequency is 3.07 eV along b, 1.88 along a and 1.73 along c, with a root mean square of 2.31. On their own k-mesh, these sums have 0.62 states per eV and atom at the Fermi level.", "The resistivity times λ is 21.0 × 10⁻¹⁶ Ω m² along b, 42.6 along a and 47.0 along c, with a harmonic mean of 32.5."]}, "run_times": {"this_property": ["r²SCAN single point with band energies, 7 runs (18 atoms, 96 k-points): from 19 s (bands at 89 k-points) to 3.0 min (bands at 320 k-points) on 16 vCPUs, summing to 6.7 min.", "BoltzTraP2, band interpolation and Boltzmann transport, 4 runs (18 atoms, 12 bands): from 2 s (200 irreducible k-points) to 4 s (512 irreducible k-points) on 4 vCPUs (AMD EPYC), summing to 12 s.", "Together these used 1.8 vCPU-hours."]}}